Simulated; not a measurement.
{"formula": "Tl2PbBe2F8", "space_group": "R-3m", "property": "spin–orbit splittings at the band edges", "method": {"name": "r²SCAN with spin–orbit coupling", "program": "dft", "known_error": "In our tests on 11 semiconductors with no atom heavier than tellurium, r²SCAN's split-off energies were typically 5% under the measured ones (in Carrier and Wei, arXiv:cond-mat/0403409), while its gaps are usually too narrow, and its spin splittings have had only one test against measurement (Sakano et al., arXiv:1205.3005)."}, "notes": ["The bands, and so the gap, were made self-consistent with spin–orbit coupling, with no atom moved.", "The crystal has an inversion, which with time reversal keeps every level twofold, so no band's spins are split.", "Coordinates of k are in the reciprocal axes of the conventional cell.", "The remaining notes are on the crystal's structure and ground state.", "Without spin–orbit coupling, the gap in r²SCAN+rVV10 of a halide of Tl or Pb is typically about 10% too narrow.", "With spin–orbit coupling a gap in r²SCAN+rVV10 is usually too narrow, so it needn't be nearer the real one than the gap without."], "structure": {"cell": {"a": 5.449, "c": 21.794}, "sites": [["Tl", "6c", 0, 0, 0.205], ["Pb", "3a", 0, 0, 0], ["Be", "6c", 0, 0, 0.3952], ["F", "6c", 0, 0, 0.3245], ["F", "18h", 0.1546, 0.8454, 0.5807]], "relaxed_in": "r²SCAN+rVV10", "starting_structure": "a calculated one, made by putting other elements into a structure from the Materials Project or the Crystallography Open Database and relaxing it with the learned potential PET-OMat"}, "values": {"r²SCAN_gap_without_the_coupling_eV": 5.06, "r²SCAN_gap_with_the_coupling_eV": 4.71, "valence_top_at": "near k = (0.01, 0.36, 0.85)", "conduction_bottom_at": "near k = (0.31, 0.31, 0.04)", "valence_spin_splitting_meV": 0, "valence_spin_splitting_coefficient_α_eV_Å": 0, "conduction_spin_splitting_meV": 0, "conduction_spin_splitting_coefficient_α_eV_Å": 0}, "ground_state": {"method": "r²SCAN+rVV10", "program": "dft", "energy_above_hull_meV_per_atom": 0, "magnetic_order": "none"}, "notes_on_the_results": {"notes": ["Without the coupling, neither edge is a threefold level that lies clear of the other bands, so no split-off energy is given."]}, "run_times": {"this_property": ["r²SCAN single point, 2 runs (13 atoms): 10 s (108 k-points) and 12 s (196 k-points) on 4 vCPUs (Intel Xeon).", "r²SCAN single point with band energies, 3 runs (13 atoms, 108 k-points): from 16 s (bands at 52 k-points) to 19 s (bands at 55 k-points) on 4 vCPUs (Intel Xeon), summing to 52 s.", "r²SCAN+SOC single point with band energies (13 atoms, 108 k-points, with a search for the band edges over many further k-points): 7 s on 16 vCPUs (AMD EPYC).", "Together these used 6.8 vCPU-minutes."]}}